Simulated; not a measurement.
{"step": "cyclo[CH2CH2CH2CHCH]* → cyclo[CH2CH2CHCHCH]* + H*", "face": "Mo(110)", "about": "Part of a network of reactions for the thermal atomic layer deposition of Mo on itself. The slab was cut from the crystal at rev-vdW-DF2's lattice (a = 3.149 Å), and is 6.7 Å thick, with its lowest 50% of atoms held. In rev-vdW-DF2's tests of this slab with Cl, CO and an adatom, a finer k-mesh than the energies' moved an energy of adsorption by up to 0.03 eV (1.5%), a wider cell (where the site was the same) by 0.02 eV (0.8%), and more held layers by 0.02 eV (0.9%), where the percentages are of those energies' mean size. ", "method": "Plane-wave PAW DFT in our DFT code. rev-vdW-DF2 made the structures and vibrations, from starts that learned potentials proposed, and r²SCAN+rVV10, optB88-vdW and RPBE are single points on those structures. optB88-vdW is close kin to rev-vdW-DF2, so their agreement shows little, and RPBE has no dispersion, so it binds large fragments too weakly. A star marks what is adsorbed. Each fragment is alone in its cell on a clean face, where a film that grows is crowded and rough. Energies are electronic, with no zero-point energy unless they say so. The slab is Mo64, with its lowest 32 atoms held, in a cell of 1.12 nm² by 25 Å, with a dipole correction. Its k-mesh is 2×2 shifted for structures and 3×3 for energies, which are extrapolated from a Gaussian smearing of 0.2 eV. Each energy had a search for lower electronic states. rev-vdW-DF2's also tested for a magnet, and the other methods have spin only where it found one. Wavenumbers are with the slab held still, so by the reduced mass the stretch of a bond to one of its atoms is too low, by up to about half where that atom is much the lighter. Reactants and products are each at their lowest found, and apart, from runs that aren't among those timed here. Free molecules and solids were relaxed in rev-vdW-DF2 too, in cells and meshes of their own, and each method has one cutoff for them and the slab. Atoms count as bonded within 1.22 times the sum of their covalent radii plus 0.1 Å, and hollows of different stacking aren't told apart.", "search": "The learned potential PET-MAD began 18 scans and 40 guesses with the bonds half made, and refined the lowest, which it also tried at 24 other places. Another learned potential climbed from 32 copies of the lowest tops. DFT tried 2 of the lowest paths, and a lower one may exist. Moves between sites and conformers are taken to be faster than the step. One calculator jumped between all these structures, which is the likely cause of any warning on its trajectory's energy.", "known_errors": ["Against 15 barriers of small molecules on Ru, Rh, Ir and NiAl, derived from measurements (three are those of functionals that match molecular beams, one of them RPBE), the mean absolute error was 0.41 eV (46% of the mean size) in rev-vdW-DF2, 0.50 (55%) in r²SCAN+rVV10, 0.35 (39%) in optB88-vdW and 0.16 (18%) in RPBE. On average rev-vdW-DF2 put the 7 from the gas 0.56 eV (77%) too low, the 5 splittings on the surface 0.29 eV (31%) too low and the 3 recombinations 0.28 eV (22%) too high. In rev-vdW-DF2, 29 differences between them of over 0.2 eV (0.87 on average) were 58% off, and 86% had the right sign. So rev-vdW-DF2 missed our pass mark (0.2 eV and 25%, with differences under 50% off and 85% right in sign). RPBE met it. Trends between faces are barely tested. No measured case had a halogen, a precursor or a large ligand, or was on Mo or a silicide.", "A random 162 steps were searched again on PET-MAD alone, about three times as hard and from another seed. In rev-vdW-DF2 its top was over 0.1 eV lower (about 14% of a typical barrier) in 24, and that much higher in 11. Only 10 of the lower ones were converged saddles that lead to the products, and those were at most 0.5 eV lower.", "As a test of the program alone, VASP made r²SCAN+rVV10 single points on the same structures for 1099 steps of smaller fragments without spin. Its barriers differed from our DFT code's by a mean 0.004 eV (0.6% of their mean size), and by at most 0.03."], "outcome": "The top is a saddle that was converged on DFT's forces, with a negative curvature along its mode. DFT relaxations from its two sides gave the structures before and after it. Those could stop at 0.05 eV/Å, so either may be a shelf and no true minimum.", "top_above_the_reactants_eV": {"rev-vdW-DF2": 0.34, "r²SCAN+rVV10": 0.33, "optB88-vdW": 0.44, "RPBE": 0.54, "range": "0.21 eV, 51% of their mean size (0.11 eV without RPBE)"}, "top_above_the_free_molecule_eV": {"rev-vdW-DF2": -1.49, "r²SCAN+rVV10": -1.76, "optB88-vdW": -1.29, "RPBE": -0.02, "range": "1.74 eV, 153% of their mean size (0.47 eV without RPBE)", "signs": "too near zero to tell"}, "reaction_energy_eV": {"rev-vdW-DF2": -0.28, "r²SCAN+rVV10": -0.32, "optB88-vdW": -0.24, "RPBE": -0.13, "range": "0.19 eV, 78% of their mean size (0.08 eV without RPBE)", "signs": "agree"}, "rates": {"about": "By transition-state theory, at kT/h over the highest in free energy of the top and the two sides, with no tunnelling, diffusion or count of equivalent paths. Where two fragments meet, a constant is per site, and is to be multiplied by both coverages. The adsorbate's atoms vibrate harmonically on a rigid slab, with imaginary modes and those under 50 cm⁻¹ raised to that, which understates the entropy of what is loosely bound.", "°C": [200, 300, 400], "forward": {"rev-vdW-DF2_zero_point_change_to_the_top_eV": -0.17, "rev-vdW-DF2_prefactor_over_the_top_at_300_°C_per_s": "3.6e+12", "log10_rate_constant_per_s": {"rev-vdW-DF2": [10.7, 11.0, 11.3], "r²SCAN+rVV10": [10.8, 11.2, 11.4], "optB88-vdW": [9.6, 10.2, 10.6], "RPBE": [8.5, 9.3, 9.8], "range": [2.3, 1.9, 1.6], "range_without_RPBE": [1.2, 1.0, 0.8]}}, "backward": {"rev-vdW-DF2_zero_point_change_to_the_top_eV": -0.02, "rev-vdW-DF2_prefactor_over_the_top_at_300_°C_per_s": "2.8e+12", "log10_rate_constant_per_s": {"rev-vdW-DF2": [6.0, 7.1, 7.9], "r²SCAN+rVV10": [5.7, 6.9, 7.8], "optB88-vdW": [5.4, 6.7, 7.5], "RPBE": [5.5, 6.7, 7.6], "range": [0.6, 0.4, 0.4], "range_without_RPBE": [0.6, 0.4, 0.4]}}, "from_the_gas": {"about": "Of an ideal gas that is trapped at every collision, and then either leaves or takes this step, on 15 sites a nm².", "collisions_per_site_and_s_at_10_Pa": [9800.0, 8900.0, 8200.0], "log10_chance_per_collision": {"rev-vdW-DF2": [0.0, 0.0, 0.0], "r²SCAN+rVV10": [0.0, 0.0, 0.0], "optB88-vdW": [0.0, 0.0, 0.0], "RPBE": [-3.3, -3.6, -3.7], "range": [3.3, 3.6, 3.7], "range_without_RPBE": [0.0, 0.0, 0.0]}}}, "in_rev-vdW-DF2": {"apart": {"cyclo[CH2CH2CH2CHCH]*": "C to 3 Mo; H to 1 Mo (×2); C to 2 Mo", "cyclo[CH2CH2CHCHCH]*": "C to 2 Mo (×3)", "H*": "H to 3 Mo"}, "along_the_path": {"before": {"eV_against_the_top_on_the_structures_mesh": -0.2, "parting_C11–H13_Å": 1.17, "bonded": "C to 2 Mo (×2); C to 1 Mo (×2); H to 1 Mo (×2)"}, "top": {"eV_against_the_top_on_the_structures_mesh": 0.0, "parting_C11–H13_Å": 1.54, "bonded": "C to 2 Mo (×2); C to 1 Mo (×2); H to 1 Mo (×2)"}, "after": {"eV_against_the_top_on_the_structures_mesh": -0.45, "parting_C11–H13_Å": 2.39, "bonded": "C to 3 Mo; C to 2 Mo; C to 1 Mo (×2); H to 1 Mo; H to 3 Mo"}}, "at_the_top": {"bonds_to_the_slab_Å": {"C1–Mo(s)": [2.23, 2.53], "C3–Mo(s)": [2.28, 2.4], "C5–Mo(s)": [2.56], "H6–Mo(s)": [2.01], "C11–Mo(s)": [2.34], "H13–Mo(s)": [1.82]}, "own_bonds_Å": {"C1–C3": 1.51, "C3–C5": 1.52, "C5–H6": 1.17, "C5–C8": 1.54, "C1–C11": 1.48, "C8–C11": 1.53}, "bader_charge_e": -0.91, "bader_charges_e": {"C1": -0.32, "C3": -0.36, "C5": -0.03, "C8": 0.05, "C11": -0.13}, "work_function_eV": {"clean": 4.84, "with_it": 3.97}, "d_band_centre_of_the_bonded_atoms_when_clean_eV": -0.21, "largest_move_of_a_slab_atom_Å": 0.16, "wavenumbers_cm-1": "954i 106 116 172 231 263 334 357 501 553 675 702 763 846 871 881 893 931 960 988 1027 1042 1127 1167 1168 1179 1210 1256 1289 1423 1527 1627 2181 2722 2748 2927 2967 2986 3047", "structure_Å": "C1 0.00 0.00 1.91; H2 -1.02 0.27 2.29; C3 0.40 -1.46 1.86; H4 -0.40 -2.17 2.19; C5 1.70 -1.64 2.64; H6 2.64 -1.95 2.02; H7 1.65 -2.46 3.37; C8 2.00 -0.26 3.26; H9 1.66 -0.25 4.31; H10 3.08 -0.02 3.25; C11 1.16 0.73 2.46; H12 0.97 1.71 2.91; H13 2.25 1.18 1.47; Mo(s) -1.61 0.66 0.07; Mo(s) 1.13 0.71 0.11; Mo(s) -0.75 -2.02 -0.02; Mo(s) 1.97 -1.97 0.12"}}, "notes": ["No barrier was sought between the gas and its adsorbed state."], "run_times": ["a search for a fragment's poses with the learned potential PET-MAD (77 atoms): 301 s on 16 vCPUs (AMD EPYC).", "a search for a step's saddles with the learned potential PET-MAD (77 atoms): 574 s on 16 vCPUs (AMD EPYC).", "rev-vdW-DF2 search for a saddle and its ends in our DFT code, with the learned potential PET-MAD choosing the steps (77 atoms): 529 s on 16 vCPUs (AMD EPYC).", "rev-vdW-DF2 relaxation of a slab in our DFT code (64 atoms): 29 s on 16 vCPUs (AMD EPYC).", "rev-vdW-DF2 single point on a slab in our DFT code, with a search for lower electronic states, 3 runs (64 to 77 atoms): 20 to 291 s each on 16 vCPUs (AMD EPYC).", "r²SCAN+rVV10 single point on a slab in our DFT code, with a search for lower electronic states, 2 runs (64 to 77 atoms): 124 to 166 s each on 16 vCPUs (AMD EPYC).", "optB88-vdW single point on a slab in our DFT code, with a search for lower electronic states, 2 runs (64 to 77 atoms): 41 to 51 s each on 16 vCPUs (AMD EPYC).", "RPBE single point on a slab in our DFT code, with a search for lower electronic states, 2 runs (64 to 77 atoms): 39 to 45 s each on 16 vCPUs (AMD EPYC).", "searches for saddles and their ends with a learned potential, and not DFT (77 atoms): 11 s on one shared H100.", "rev-vdW-DF2 force constants of an adsorbate by finite differences in our DFT code, 3 runs (77 atoms): 338 to 514 s each on 16 vCPUs (AMD EPYC)."]}